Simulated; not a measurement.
{"formula": "TaO2F", "space_group": "Cc", "property": "large polarons", "method": {"name": "r²SCAN, by Fröhlich's model and Feynman's solution of it, from the band masses, the Born charges and the vibrations at Γ", "program": "dft", "known_error": "In our tests on six simple semiconductors and halides, the electrons' coupling lay within 20% of the value that follows from measurements in five (listed by Devreese, arXiv:cond-mat/0004497) and was half of it in CuCl (whose measured phonon we took from memory), and holes, edges of d or f bands and compounds of Pb, Bi or Po weren't tested."}, "notes": ["Spin–orbit coupling is left out. Where an edge is made of the levels of Ta, other than s levels, it can change that carrier's mass severalfold, and the other values change with the mass.", "Masses are in electron masses, at the polar phonons' energy from each band edge, and α is the Fröhlich coupling. The model leaves out short-range forces, which can trap a carrier whatever its α.", "Here k is in the reciprocal vectors of the cell that is given.", "The remaining notes are on the crystal's structure and ground state.", "In a wide-gap oxide of Ti, V, Nb, Ta, Mo or W, the gap in r²SCAN is typically 0 to 15% below the measured edge of absorption, by our tests.", "With spin–orbit coupling a gap in r²SCAN is usually too narrow, so it needn't be nearer the real one than the gap without."], "structure": {"cell": {"a": 9.372, "b": 5.57, "c": 5.584, "beta": 125.79}, "sites": [["Ta", "4a", 0, 0.2211, 0], ["O", "4a", 0.021, 0.0282, 0.7478], ["O", "4a", 0.2474, 0.2922, 0.2594], ["F", "4a", 0.4743, 0.0235, 0.7544]], "relaxed_in": "r²SCAN", "starting_structure": "a guess, made by putting other elements into another crystal's structure, and relaxing or resizing it with learned potentials"}, "values": {"electron_frohlich_coupling": 3.05, "electron_polaron_binding_meV": 260, "electron_polaron_mass_m_e": 1.7, "hole_frohlich_coupling": null, "hole_polaron_binding_meV": null, "hole_polaron_mass_m_e": null, "mean_longitudinal_polar_phonon_meV": 80}, "ground_state": {"method": "r²SCAN", "program": "dft", "energy_above_hull_meV_per_atom": 38, "magnetic_order": "none"}, "notes_on_the_results": {"notes": ["ε∞ is 3.96 and ε₀ is 43.8, and 1/ε∞ − 1/ε₀, as a mean over directions, is 0.230. The longitudinal polar modes that screen most lie between 37 and 118 meV. One mean stands for them only roughly.", "Electrons, at Γ: the conductivity mass is 0.76, and α uses ⟨√m⟩² = 1.0. Summed over the polar modes, α is 3.05, and with a mean phonon of 82 meV the length √(ħ/2mω) is 6.7 Å. The polaron is bound by 260 meV, and its mass is 1.7. With the band's anisotropy, the coupling is taken to add to the polaron's mass as α = 3.66 would in a round band. By direction and band, the masses run from about 0.50 to 9.6 or more, so one mass stands for them only roughly.", "Holes, at a point near k = (0, 0.08, 0): the conductivity mass is 2.4, and α uses ⟨√m⟩² = 3.6. Summed over the polar modes, α is 6.03, and with a mean phonon of 79 meV the length √(ħ/2mω) is 3.6 Å. The polaron is bound by 534 meV, and its mass is 19. By direction and band, the masses run from about 2.0 to 14 or more, so one mass stands for them only roughly. The polaron's binding and mass are unsure, since so strongly coupled a carrier may well trap itself and hop, which a large polaron's model doesn't describe. None of these numbers for the holes counts as a value, since their band is so far from a parabola that the fitted conductivity mass may be far too light, and since in r²SCAN another valley at the zone-boundary point k = (0.5, 0.5, −0.5), or a flat stretch of the band, lies within 0.05 eV of their edge, and the model leaves that out.", "The remaining notes are on the crystal's structure and ground state.", "The crystal lies 38 meV per atom above another structure of this formula, one from our own calculations in space group P3_121."]}, "run_times": {"this_property": ["r²SCAN DFPT Γ-point phonons, permittivity and Born charges with their ground state (8 atoms, 72 k-points, further k-points of its own for the field's response): 15 s on 16 vCPUs (Intel Xeon).", "r²SCAN DFPT Γ-point phonons with their ground state (8 atoms, 300 k-points): 40 s on 16 vCPUs (Intel Xeon).", "r²SCAN single point with band energies, 8 runs (8 atoms, 72 k-points): from 6 s (bands at 1 k-point) to 24 s (bands at 197 k-points) on 4 vCPUs (Intel Xeon), summing to 85 s.", "Together these used 20 vCPU-minutes."]}}